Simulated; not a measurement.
{"formula": "C6H7BrN2O2", "space_group": "Fdd2", "property": "relaxed structure and formation energy", "method": {"name": "r²SCAN+rVV10", "program": "dft", "known_error": "On molecular and organic crystals with hydrogen in our tests, none with a Hubbard U, it put 14 formation energies 0.1 eV per atom below their measured enthalpies, and made volumes 5% too small, on average. Its competing phases and elements may have used any of our builds. Put on one zero, their energies agreed within 0.13 meV per atom in nine of ten, but about one magnetic run in fifty ended in another state."}, "notes": ["The hull is built from a list of measured and predicted phases of these elements, in the same method. Most of those were relaxed by a learned potential and then loosely by DFT, which in a few left the potential's cell as it was.", "The formation energy leaves out zero-point energy, which matters with so much hydrogen, and in our tests those of compounds rich in N–H bonds lay 0.06 to 0.19 eV per atom below their measured enthalpies.", "The cohesive energy is relative to free atoms, and not to free molecules.", "An organic compound can lie far above the hull and still keep, since its bonds change only over high barriers.", "The groups are judged by their atoms' distances, and leave out bonds to metals.", "A label such as C1 counts that element's sites, in the structure's order.", "The formation energy is relative to graphite, H₂ molecules, O₂ molecules, N₂ molecules and solid Br₂.", "Our list of phases has no other structure of this formula, so none was compared.", "In a crystal of molecules, the gap in r²SCAN+rVV10 was typically 35 to 45% narrower than by G₀W₀ in our tests."], "values": {"formation_energy_eV_per_atom": -0.178, "energy_above_hull_meV_per_atom": 369, "cohesive_energy_eV_per_atom": 4.59, "band_gap_eV": 2.26, "gap_is_direct": false, "least_direct_gap_eV": 2.29, "density_g_per_cm3": 1.93, "volume_Å3_per_atom": 10.46, "magnetic_order": "none", "covalent_groups_of_non_metals_per_formula_unit": {"C6H7N2O2": 1}, "dimensions_of_bonding": 0, "is_polar": true, "nearest_neighbours_Å": {"H–N": 1.03, "C–H": 1.08, "O–N": 1.23, "C–C": 1.38, "H–Br": 2.16}, "neighbours": {"C1, C3, C5 and C6": "1 H at 1.08 Å and 2 C at 1.38 to 1.39 Å (C–C–C 118 to 119°)", "C2 and C4": "2 C at 1.38 to 1.39 Å and 1 N at 1.45 to 1.46 Å", "H1": "1 N at 1.05 Å, facing 1 Br at 2.16 Å (N–H···Br 174°)", "H2": "1 N at 1.04 Å, facing 1 Br at 2.38 Å (N–H···Br 149°)", "H3, H5, H6 and H7": "1 C at 1.08 Å", "H4": "1 N at 1.03 Å, facing 1 O at 2.42 Å (N–H···O 135°)", "O1 and O2": "1 N at 1.23 Å", "N1": "3 H (1 at 1.03, 1 at 1.04 and 1 at 1.05 Å) and 1 C at 1.46 Å", "N2": "2 O at 1.23 Å (123° apart) and 1 C at 1.45 Å", "Br": "1 H at 2.16 Å"}, "lowest_mixture_of_other_formulas": [{"formula": "NH4Br", "space_group": "P-43m", "share_of_atoms": 0.333, "formation_energy_eV_per_atom": -0.6, "structure_is_from": "the Materials Project"}, {"formula": "NH4HCO3", "space_group": "Pccn", "share_of_atoms": 0.278, "formation_energy_eV_per_atom": -0.965, "structure_is_from": "the Materials Project"}, {"formula": "C", "share_of_atoms": 0.278}, {"formula": "C3H3O3N3", "space_group": "C2/c", "share_of_atoms": 0.111, "formation_energy_eV_per_atom": -0.711, "structure_is_from": "the Materials Project"}], "energy_above_that_mixture_meV_per_atom": 369}, "measured": ["Measured at an unlisted temperature: a = 20.625 Å, b = 30.408 Å and c = 5.080 Å (Lemmerer and Billing, Acta Crystallographica E, 2006; COD 2208525). The relaxed volume is 5.5% smaller. In the measured cell, the relaxed fractional coordinates put every atom but H within 0.17 Å of its measured place, and every H within 0.34 Å. A measured place of H is often rough, above all where it was found with X-rays, which hardly see H and put it too near the atom that it is bonded to.", "Measured: volume 11.06 Å³/atom (293 K, diffraction)."], "structure": {"cell": {"a": 20.509, "b": 29.214, "c": 5.026}, "sites": [["C", "16b", 0.0683, 0.0389, 0], ["C", "16b", 0.0711, 0.0787, 0.1486], ["C", "16b", 0.0988, 0.2973, 0.6908], ["C", "16b", 0.1011, 0.2575, 0.5395], ["C", "16b", 0.1084, 0.0026, 0.0703], ["C", "16b", 0.1118, 0.0835, 0.3673], ["H", "16b", 0.0002, 0.1106, 0.9129], ["H", "16b", -0.0023, 0.1228, 0.2406], ["H", "16b", 0.0356, 0.0363, 0.8311], ["H", "16b", 0.056, 0.1464, 0.0471], ["H", "16b", 0.0666, 0.3, 0.8606], ["H", "16b", 0.1077, 0.4709, 0.4581], ["H", "16b", 0.1129, 0.1151, 0.4794], ["O", "16b", 0.0348, 0.2195, 0.8374], ["O", "16b", 0.0525, 0.188, 0.4553], ["N", "16b", 0.0291, 0.1173, 0.0813], ["N", "16b", 0.0598, 0.2192, 0.6154], ["Br", "16b", 0.066, 0.4075, 0.0946]], "relaxed_in": "r²SCAN+rVV10", "before_relaxation": {"source": "a measured one from the Crystallography Open Database", "space_group": "Fdd2", "cell": {"a": 20.625, "b": 30.408, "c": 5.08}, "sites": [["C", "16b", 0.0683, 0.0383, 0], ["C", "16b", 0.0751, 0.0761, 0.143], ["C", "16b", 0.0967, 0.2935, 0.6756], ["C", "16b", 0.1028, 0.2556, 0.5285], ["C", "16b", 0.1062, 0.0021, 0.067], ["C", "16b", 0.1165, 0.0794, 0.3564], ["H", "16b", 0.0118, 0.1089, 0.9349], ["H", "16b", 0.0117, 0.1226, 0.2091], ["H", "16b", 0.039, 0.0368, 0.8612], ["H", "16b", 0.0631, 0.1372, 0.034], ["H", "16b", 0.0685, 0.2947, 0.818], ["H", "16b", 0.1039, 0.4762, 0.4703], ["H", "16b", 0.1194, 0.1054, 0.4515], ["O", "16b", 0.0356, 0.2171, 0.8158], ["O", "16b", 0.0583, 0.1874, 0.4399], ["N", "16b", 0.0366, 0.115, 0.0734], ["N", "16b", 0.0625, 0.2173, 0.5983], ["Br", "16b", 0.063, 0.4055, 0.0927]]}}, "notes_on_the_results": {"notes": ["DFT reaches this structure both by itself and after a learned potential has taken the relaxation's first steps. No distortion of lower symmetry was looked for, except any that an order of spins or orbitals brings, so the crystal may be unstable against one.", "Its volume ends 5% smaller than in the measured structure from which it began. The calculation leaves out thermal and zero-point expansion.", "The strongest bonds, judged by their lengths, form separate C₆H₇O₂N₂ groups and single Br atoms, and the shortest contact between those is H–Br at 2.16 Å. Between atoms other than H it is O–N at 2.83 Å.", "No moments survive from a start with parallel spins.", "The band gap is indirect, from Γ to the zone-boundary point k = (0.5, 0.5, 0.5). The least direct gap lies at a point near k = (1, 1, 0.4). Here k is in the reciprocal axes of the conventional cell."]}, "run_times": {"relaxation_and_ground_state": ["The learned potential PET-MAD, first guess at the structure, which DFT may not use (72 atoms): 33 s on 4 vCPUs (Intel Xeon).", "r²SCAN+rVV10 single point, 2 runs (72 atoms, 20 k-points, spin-polarised): 42 to 43 s each on 16 vCPUs (Intel Xeon).", "r²SCAN+rVV10 relaxation, 4 runs (72 atoms): from 28 s (10 k-points, 9 steps) to 1.7 min (20 k-points, 15 steps) on 16 vCPUs (Intel Xeon), summing to 4.1 min.", "r²SCAN+rVV10 single point with band energies, 3 runs (72 atoms, 20 k-points): from 38 s (bands at 25 k-points) to 88 s (bands at 38 k-points) on 16 vCPUs (Intel Xeon), summing to 2.8 min.", "Together these used 2.2 vCPU-hours."]}}